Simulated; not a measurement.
{"fragment": "Ti(N(CH3)2)4", "formula": "TiC8H24N4", "face": "TiSi(210)", "about": "Part of a network of reactions for the thermal atomic layer deposition of TiSi on itself. The slab was cut from the crystal at rev-vdW-DF2's lattice (a = 6.520, b = 3.632, c = 4.994 Å), and is 8.2 Å thick, with its lowest 56% of atoms held and Si outermost. In rev-vdW-DF2 it had the lowest surface energy of 38 endings of 9 low-index faces that aren't polar, each in its smallest cell, at chemical potentials midway between those of the film's equilibria with its two neighbouring solids. In rev-vdW-DF2's tests of this slab with Cl, CO and an adatom, a finer k-mesh than the energies' moved an energy of adsorption by up to 0.005 eV (0.3%), a wider cell (where the site was the same) by 0.006 eV (0.4%), and more held layers by 0.03 eV (1.6%), where the percentages are of those energies' mean size.", "method": "Plane-wave PAW DFT. rev-vdW-DF2 made the structures and vibrations, from starts that learned potentials proposed, and r²SCAN+rVV10, optB88-vdW and RPBE are single points on those structures. optB88-vdW is close kin to rev-vdW-DF2, so their agreement shows little, and RPBE has no dispersion, so it binds large fragments too weakly. A star marks what is adsorbed. Each fragment is alone in its cell on a clean face, where a film that grows is crowded and rough. Energies are electronic, with no zero-point energy unless they say so. The slab is Ti64Si64, with its lowest 72 atoms held, in a cell of 1.95 nm² by 27.5 Å, with a dipole correction. Its k-mesh is 2×2 shifted for structures and 2×2 shifted for energies, which are extrapolated from a Gaussian smearing of 0.2 eV. Each energy had a search for lower electronic states. rev-vdW-DF2's also tested for a magnet, and the other methods have spin only where it found one. Free molecules and solids were relaxed in rev-vdW-DF2 too, in cells and meshes of their own, and each method has one cutoff for them and the slab. Atoms count as bonded within 1.22 times the sum of their covalent radii plus 0.1 Å, and hollows of different stacking aren't told apart. Wavenumbers are with the slab held still, so by the reduced mass the stretch of a bond to one of its atoms is too low, by up to about half where that atom is much the lighter.", "search": "The learned potential PET-MAD relaxed 112 starts, which were made by bringing the free molecule down onto the face, and as that could put its centre on the slab, 72 more that were docked. It then tried 96 changes to the lowest. Another learned potential relaxed 144 more starts. DFT relaxed 4 of the proposed structures.", "known_errors": ["Against 9 binding energies of H, O and small molecules on Ru, Rh and Ir, derived from measurements, the mean absolute error was 0.33 eV (29% of the mean size) in rev-vdW-DF2, 0.49 (43%) in r²SCAN+rVV10, 0.33 (29%) in optB88-vdW and 0.29 (25%) in RPBE. In rev-vdW-DF2, all of them were too strong. RPBE's error is mostly that of NH₃ and two alkanes, which it binds too weakly or not at all. In rev-vdW-DF2, 7 differences between them of over 0.2 eV (0.61 on average) were 25% off, and 100% had the right sign. So rev-vdW-DF2 missed our pass mark (0.2 eV and 25%, with differences under 50% off and 85% right in sign). Trends between faces are barely tested. No measured case had a halogen, a precursor or a large ligand, or was on Mo or a compound.", "In all 26 whole reactions that were checked against tabulated enthalpies (of metal halides, carbonyls and RuO₄), all four methods put the way from the gaseous precursor to the film too far uphill, by a mean 1.6 to 1.9 eV a molecule (47% to 57% of the mean size). Their spread doesn't show this error, and how it's shared among the steps is unknown.", "A random 75 early fragments were searched again, about three times as hard and from another seed. In rev-vdW-DF2 that found a state over 0.1 eV lower (3% of a mean formation energy) in 6 of them, by at most 0.8 eV. The larger ones among them had had about 50 to 65 starts on PET-MAD, where later ones have 112."], "adsorption_energy_eV": {"reaction": "Ti(N(CH3)2)4(g) → Ti(N(CH3)2)4*", "rev-vdW-DF2": -1.87, "r²SCAN+rVV10": -2.05, "optB88-vdW": -2.05, "RPBE": 0.63, "range": "2.68 eV, 162% of their mean size (0.18 eV without RPBE)", "signs": "differ, but only by RPBE's"}, "formation_energy_eV": {"reaction": "Ti(solid) + 8 CH4(g) + 4 NH3(g) → Ti(N(CH3)2)4* + 10 H2(g)", "rev-vdW-DF2": 3.93, "r²SCAN+rVV10": 4.63, "optB88-vdW": 3.41, "RPBE": 8.36, "range": "4.95 eV, 97% of their mean size (1.22 eV without RPBE)", "signs": "agree"}, "desorption": {"about": "Whole, by detailed balance with an ideal gas, assuming that every collision sticks with no barrier, on 15 sites a nm². It may react sooner. The adsorbate's atoms vibrate harmonically on a rigid slab, with imaginary modes and those under 50 cm⁻¹ raised to that, which understates the entropy of what is loosely bound.", "°C": [200, 300, 400], "rev-vdW-DF2_zero_point_change_on_adsorbing_eV": 0.1, "free_energy_of_adsorption_at_10_Pa_eV": {"rev-vdW-DF2": [-0.07, 0.29, 0.65], "r²SCAN+rVV10": [-0.25, 0.11, 0.47], "optB88-vdW": [-0.25, 0.11, 0.47]}, "log10_rate_constant_per_s": {"rev-vdW-DF2": [3.0, 6.3, 8.5], "r²SCAN+rVV10": [1.1, 4.7, 7.2], "optB88-vdW": [1.1, 4.7, 7.2], "range": [1.9, 1.6, 1.3]}, "unbound_at_this_structure_or_too_weakly_bound_for_a_rate_in": ["RPBE"]}, "in_rev-vdW-DF2": {"bonded": "Ti to 1 Si; N to 1 Ti (×2)", "bonds_to_the_slab_Å": {"Ti1–Si(s)": [2.62], "N24–Ti(s)": [2.14], "N33–Ti(s)": [2.13]}, "own_bonds_Å": {"Ti1–N6": 1.9, "C2–N6": 1.45, "N6–C7": 1.45, "Ti1–N15": 1.9, "C11–N15": 1.44, "N15–C16": 1.45, "Ti1–N24": 2.32, "C20–N24": 1.48, "N24–C25": 1.48, "Ti1–N33": 2.33, "C29–N33": 1.47, "N33–C34": 1.48}, "bader_charge_e": -0.2, "bader_charges_e": {"Ti1": 1.84, "C2": 0.34, "N6": -1.09, "C7": 0.33, "C11": 0.32, "N15": -1.1, "C16": 0.35, "C20": 0.3, "N24": -1.16, "C25": 0.29, "C29": 0.31, "N33": -1.16, "C34": 0.29}, "work_function_eV": {"clean": 4.58, "with_it": 3.64}, "d_band_centre_of_the_bonded_atoms_when_clean_eV": 0.99, "largest_move_of_a_slab_atom_Å": 0.35, "wavenumbers_cm-1": "44 50 53 60 79 91 103 118 124 135 139 149 171 187 188 203 208 213 226 228 236 238 254 262 298 305 320 321 340 346 356 363 380 406 424 465 477 546 577 874 883 933 937 1007 1007 1029 1034 1044 1048 1063 1065 1082 1084 1095 1099 1109 1112 1126 1157 1187 1188 1225 1227 1358 1369 1371 1378 1379 1396 1398 1400 1402 1405 1415 1419 1421 1422 1429 1430 1431 1436 1440 1443 1445 1451 1454 1457 2800 2854 2864 2864 2872 2873 2874 2876 2880 2904 2906 2910 2911 2912 2915 2920 2923 2978 3003 3016 3020 3021 3023 3031", "poses_and_their_eV_above_it_on_the_structures_mesh": [["Ti to 1 Si; N to 1 Ti (×2)", 0.0], ["Ti to 1 Si; N to 1 Ti (×2)", 0.07], ["Ti to 2 Si and 3 Ti; N to 1 Ti (×3); C to 1 Ti", 0.14]], "structure_Å": "Ti1 0.00 0.00 2.43; C2 -0.57 1.56 4.89; H3 0.28 0.96 5.24; H4 -0.32 2.62 5.06; H5 -1.45 1.32 5.53; N6 -0.85 1.32 3.49; C7 -1.78 2.31 2.96; H8 -1.99 2.13 1.90; H9 -2.74 2.29 3.51; H10 -1.36 3.33 3.05; C11 1.58 -2.20 2.80; H12 1.60 -1.89 1.73; H13 2.64 -2.24 3.12; H14 1.17 -3.23 2.82; N15 0.80 -1.29 3.59; C16 0.71 -1.67 4.98; H17 0.43 -2.73 5.07; H18 -0.04 -1.07 5.51; H19 1.68 -1.54 5.49; C20 1.77 2.52 2.65; H21 0.92 3.05 2.21; H22 1.62 2.44 3.74; H23 2.67 3.15 2.49; N24 1.95 1.19 2.05; C25 3.14 0.59 2.69; H26 4.01 1.26 2.59; H27 3.41 -0.37 2.23; H28 2.96 0.42 3.77; C29 -1.76 -2.59 2.78; H30 -2.67 -3.20 2.65; H31 -0.91 -3.17 2.40; H32 -1.62 -2.42 3.87; N33 -1.89 -1.31 2.06; C34 -3.09 -0.65 2.63; H35 -3.98 -1.30 2.50; H36 -3.30 0.30 2.13; H37 -2.96 -0.46 3.71; Si(s) -0.23 0.37 -0.15; Ti(s) 2.21 1.23 -0.08; Ti(s) -2.01 -1.37 -0.06"}, "doubts": ["Some of these results are doubtful; see the notes after them."], "notes_on_the_results": {"doubts": ["In DFT 1 of its 4 starts didn't stay whole, and the lowest of those became Ti(N(CH3)2)3* + N(CH3)2*, so this minimum may be a high and short-lived one, whose energy is no guide to how strongly the face binds it."]}, "run_times": ["a search for a fragment's poses with the learned potential PET-MAD (165 atoms): 2,259 s on 16 vCPUs (AMD EPYC).", "relaxations with a learned potential, and not DFT (165 atoms): 40 s on one shared H100.", "rev-vdW-DF2 relaxation of a slab, 5 runs (128 to 165 atoms): 98 to 1,856 s each on 16 vCPUs (AMD EPYC, Intel Xeon).", "rev-vdW-DF2 single point on a slab, with a search for lower electronic states, 3 runs (128 to 165 atoms): 168 to 1,255 s each on 16 vCPUs (AMD EPYC, Intel Xeon).", "r²SCAN+rVV10 single point on a slab, with a search for lower electronic states, 2 runs (128 to 165 atoms): 288 to 363 s each on 16 vCPUs (AMD EPYC, Intel Xeon).", "optB88-vdW single point on a slab, with a search for lower electronic states, 2 runs (128 to 165 atoms): 93 to 154 s each on 16 vCPUs (AMD EPYC, Intel Xeon).", "RPBE single point on a slab, with a search for lower electronic states, 2 runs (128 to 165 atoms): 49 to 148 s each on 16 vCPUs (AMD EPYC, Intel Xeon).", "rev-vdW-DF2 force constants of an adsorbate by finite differences in the DFT code, 7 runs (165 atoms): 1,139 to 4,615 s each on 16 vCPUs (AMD EPYC, Intel Xeon)."]}